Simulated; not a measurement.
{"formula": "(O2)Sb(Cl2)F6", "space_group": "P-1", "property": "Bader charges", "method": {"name": "r²SCAN+rVV10, with Bader's analysis of the density", "program": "our DFT code", "known_error": "In our tests on over 100 crystals, our DFT code's and VASP's mean charges of an element differed by 0.01 e in the median, and by about 0.3 e at most, in perchlorates, where our DFT code's match a calculation with all the electrons."}, "notes": ["A Bader charge is not an oxidation state: in a salt it's usually smaller, and in an alloy it also counts how the atoms share the space.", "Our own script averages the atoms' charges, and gives any maximum of the density on a bond between two like atoms of a non-metal or metalloid to those atoms.", "The values leave out spin–orbit coupling.", "The remaining notes are on the crystal's structure and ground state.", "Where the moments lie on non-metals, the gap in r²SCAN+rVV10 can be far narrower than a hybrid functional's.", "r²SCAN+rVV10 can choose the wrong magnetic order, or give one to a crystal that really has none."], "caution": "The crystal's structure or ground state is in some doubt; see the notes after the results.", "structure": {"cell": {"a": 5.139, "b": 6.471, "c": 11.25, "alpha": 74.79, "beta": 80.46, "gamma": 82.63}, "sites": [["Sb", "1a", 0, 0, 0], ["Sb", "1g", 0, 0.5, 0.5], ["Cl", "2i", 0.3725, 0.2993, 0.175], ["Cl", "2i", 0.3888, 0.5403, 0.775], ["O", "2i", 0.2873, 0.9063, 0.6403], ["O", "2i", 0.4313, -0.002, 0.6739], ["F", "2i", 0.0749, 0.0459, 0.1513], ["F", "2i", 0.0754, 0.3951, 0.6668], ["F", "2i", 0.1616, 0.7161, 0.0389], ["F", "2i", 0.2079, 0.2606, 0.4558], ["F", "2i", 0.296, 0.6624, 0.4584], ["F", "2i", 0.3244, 0.1026, 0.9145]], "relaxed_in": "r²SCAN+rVV10", "starting_structure": "a calculated one from the Materials Cloud three-dimensional crystals database, as copied in the data set Massive Atomic Diversity"}, "values": {"mean_charges_e": {"Sb": 3.4, "Cl": 0.28, "O": 0.16, "F": -0.71}, "mean_basin_volumes_Å3": {"Sb": 8.2, "Cl": 23.1, "O": 12.5, "F": 15.7}}, "ground_state": {"method": "r²SCAN+rVV10", "program": "our DFT code", "energy_above_hull_meV_per_atom": 0, "magnetic_order": "antiferromagnetic", "kind_of_order_is_decided_in_this_method": false}, "notes_on_the_results": {"notes": ["The remaining notes are on the crystal's structure and ground state.", "The magnetic order is undecided, since the lowest states are too close to rank with confidence."]}, "run_times": {"this_property": ["Our DFT code, r²SCAN+rVV10 single point with Bader charges (22 atoms, 120 k-points, spin-polarised): 93 s on 16 vCPUs (AMD EPYC)."]}}